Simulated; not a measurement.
{"material": "amorphous Tm₀.₈Y₀.₂O₁.₅ on monolayer WS₂", "family": "amorphous insulators on monolayer channels", "design": {"channel": "WS2", "host": "Tm", "guest": "Y", "share": 0.2, "nitrogen": 0}, "what": "one cell of amorphous Tm₀.₈Y₀.₂O₁.₅", "formula": "Tm32Y8O60", "method": "Quenched from the melt with the learned potential PET-MAD, which also gave the vibrations, and relaxed with its cell in r²SCAN (our DFT code). The gap with vibrations is from one snapshot, so its difference from the gap at rest is noisy. A gap is at Γ. It passes over one filled level for every 20 anions, and up to as many empty ones that are spread over fewer than ten atoms. The optical permittivity is from r²SCAN in VASP.", "check_against_measurements": {"summary": "This method failed its check, against 20 barriers for holes by photoemission on MoS₂ and WS₂ of one or more layers. A change of insulator was 1.31 eV off (root mean square), where 0.5 was allowed and predicting no change gives 1.28. The values were 1.0 eV off, and the worst, one each of TiO₂ and ZnO, 2.5 eV. Three changes of channel on silica were 0.95 eV off, against 0.57. Six conduction edges by internal photoemission were from 0.4 eV too low to 1.4 eV too high. These figures are from before hydrogen was tethered to the anions in the melt. The channel's gap, which the barrier for electrons subtracts, is unchecked, as are the density, the permittivity and the bonds.", "properties": {}}, "known_limit": "Where our DFT code holds a lanthanide's 4f shell in the core, it uses pslibrary's PAW files with an added f projector. That projector was set by agreement with VASP, so a repeat in VASP isn't wholly independent.", "caveats": ["The learned potential treated Tm as Lu. DFT has Tm with its 4f shell in the core, so the edges leave out any 4f levels.", "By our own rule, a cell is partly crystallised if its cations' strongest Bragg peak is over half a perfect crystal's. Glassy ones have 0.15 to 0.4 of it, and some lie between.", "The hybrid's gaps of these glasses can miss those of real films by about 2 eV either way. Silica's is 9.9 eV against a measured 8.9 (Afanas'ev and Stesmans, 2000)."], "quench_ps": 13.8, "partly_crystallised": false, "density_g_cm3": 8.362, "optical_permittivity_zz": 3.831, "gap_ev": {"r2scan": 4.271, "hse06": 5.254, "dielectric_dependent_pbe0": 6.089, "dielectric_dependent_pbe0_with_vibrations": 5.648}, "cations": {"Tm": {"anions_around": 6.188, "median_bond_angstrom": 2.234}, "Y": {"anions_around": 6.125, "median_bond_angstrom": 2.299}}, "largest_force_left_ev_angstrom": 0.052, "structure_from_learned_potential": {"lattice_angstrom": [[11.224, 0.0, 0.0], [0.0, 11.224, 0.0], [0.0, 0.0, 11.224]], "sites_fractional": [["Tm", 0.6263, 0.7647, 0.3149], ["O", 0.4238, 0.6111, 0.0901], ["O", 0.915, 0.2543, 0.2328], ["Y", 0.5158, 0.2828, 0.9591], ["Tm", 0.3364, 0.6919, 0.2561], ["Tm", 0.5984, 0.5384, 0.484], ["Tm", 0.5493, 0.2468, 0.3397], ["Tm", 0.7531, 0.0408, 0.3752], ["O", 0.9059, 0.3767, 0.9964], ["O", 0.0776, 0.1208, 0.5575], ["O", 0.1819, 0.068, 0.826], ["Tm", 0.0408, 0.3113, 0.5879], ["O", 0.0117, 0.8696, 0.8429], ["Y", 0.506, 0.1699, 0.6253], ["O", 0.1997, 0.3837, 0.5052], ["Tm", 0.0054, 0.4417, 0.8386], ["Tm", 0.7018, 0.0179, 0.8856], ["O", 0.6237, 0.1364, 0.0072], ["Tm", 0.1524, 0.5671, 0.474], ["Y", 0.1458, 0.7478, 0.7422], ["O", 0.1127, 0.8792, 0.5917], ["O", 0.6202, 0.2905, 0.7685], ["Y", 0.2362, 0.0366, 0.639], ["O", 0.8206, 0.7957, 0.6743], ["Y", 0.4202, 0.6992, 0.6656], ["Tm", 0.7843, 0.2077, 0.6461], ["O", 0.048, 0.9699, 0.0863], ["O", 0.4258, 0.0974, 0.2532], ["Tm", 0.8513, 0.3866, 0.3634], ["Tm", 0.2432, 0.0921, 0.1464], ["Tm", 0.5489, 0.4985, 0.1909], ["O", 0.4689, 0.8414, 0.232], ["Y", 0.3589, 0.967, 0.8991], ["O", 0.9342, 0.9649, 0.3228], ["Tm", 0.1244, 0.8028, 0.0538], ["Tm", 0.2371, 0.2557, 0.8802], ["O", 0.148, 0.3635, 0.7441], ["Tm", 0.6227, 0.488, 0.7674], ["O", 0.7095, 0.9099, 0.2166], ["O", 0.1284, 0.7427, 0.2327], ["Tm", 0.5555, 0.0069, 0.1442], ["O", 0.9844, 0.6141, 0.7504], ["O", 0.4391, 0.3471, 0.2072], ["O", 0.0152, 0.701, 0.4482], ["O", 0.3875, 0.3969, 0.8623], ["Tm", 0.6597, 0.8892, 0.6011], ["Tm", 0.8682, 0.7391, 0.8545], ["O", 0.2043, 0.6967, 0.918], ["O", 0.9075, 0.3325, 0.7194], ["O", 0.9272, 0.4966, 0.2162], ["O", 0.2783, 0.9191, 0.0617], ["O", 0.244, 0.5308, 0.3142], ["Tm", 0.8013, 0.5283, 0.0585], ["O", 0.6736, 0.6479, 0.1445], ["O", 0.2014, 0.0141, 0.3275], ["Tm", 0.0142, 0.0625, 0.9243], ["Tm", 0.5868, 0.7291, 0.987], ["O", 0.9755, 0.4745, 0.4884], ["O", 0.5299, 0.9117, 0.974], ["O", 0.4984, 0.6126, 0.3356], ["O", 0.6579, 0.3939, 0.0576], ["O", 0.6511, 0.1873, 0.4946], ["O", 0.4915, 0.6429, 0.8419], ["O", 0.1117, 0.1986, 0.0199], ["O", 0.2934, 0.7856, 0.4197], ["O", 0.4304, 0.3136, 0.4808], ["Tm", 0.3941, 0.9523, 0.3772], ["O", 0.6608, 0.4118, 0.3384], ["Tm", 0.8669, 0.9114, 0.1176], ["Tm", 0.1181, 0.8567, 0.3954], ["O", 0.8004, 0.0125, 0.556], ["Tm", 0.0559, 0.3525, 0.1221], ["O", 0.319, 0.8579, 0.7373], ["Tm", 0.9397, 0.6707, 0.2727], ["O", 0.1606, 0.4383, 0.982], ["O", 0.845, 0.0721, 0.0215], ["O", 0.4844, 0.5069, 0.6338], ["Tm", 0.3253, 0.3967, 0.6489], ["O", 0.3368, 0.2104, 0.7097], ["O", 0.6048, 0.9293, 0.4234], ["Tm", 0.2975, 0.3546, 0.3401], ["O", 0.3996, 0.0339, 0.542], ["O", 0.8931, 0.238, 0.4751], ["O", 0.5741, 0.7241, 0.5537], ["O", 0.7776, 0.655, 0.3949], ["Y", 0.0331, 0.1338, 0.356], ["O", 0.6771, 0.1505, 0.2373], ["O", 0.5953, 0.0161, 0.726], ["Tm", 0.8734, 0.6274, 0.5689], ["O", 0.7383, 0.5969, 0.8928], ["O", 0.1653, 0.2512, 0.2549], ["Tm", 0.3175, 0.5523, 0.9479], ["O", 0.3664, 0.1534, 0.9897], ["O", 0.8624, 0.0833, 0.7819], ["O", 0.2482, 0.6024, 0.6396], ["Y", 0.9483, 0.9592, 0.6561], ["O", 0.732, 0.5088, 0.6165], ["O", 0.7524, 0.8487, 0.9541], ["Tm", 0.7784, 0.2308, 0.095], ["O", 0.9294, 0.7225, 0.0761]]}, "structure_after_r2scan": {"lattice_angstrom": [[11.397, -0.358, -0.174], [-0.358, 11.043, -0.023], [-0.174, -0.023, 11.181]], "sites_fractional": [["Tm", 0.6245, 0.7639, 0.3288], ["O", 0.4364, 0.6166, 0.0856], ["O", 0.9341, 0.2581, 0.2308], ["Y", 0.5075, 0.2769, 0.9926], ["Tm", 0.3368, 0.6961, 0.2401], ["Tm", 0.5824, 0.5269, 0.489], ["Tm", 0.5526, 0.2439, 0.3461], ["Tm", 0.7761, 0.046, 0.3704], ["O", 0.9038, 0.3888, 0.0043], ["O", 0.0807, 0.1154, 0.5591], ["O", 0.1842, 0.0553, 0.8215], ["Tm", 0.0366, 0.3048, 0.5861], ["O", 0.0161, 0.8585, 0.8421], ["Y", 0.5132, 0.1863, 0.6426], ["O", 0.1851, 0.3714, 0.4727], ["Tm", 0.013, 0.4248, 0.8476], ["Tm", 0.7051, 0.0234, 0.8919], ["O", 0.6302, 0.1372, 0.0179], ["Tm", 0.135, 0.562, 0.4421], ["Y", 0.1397, 0.7384, 0.7363], ["O", 0.1145, 0.8715, 0.5915], ["O", 0.5903, 0.2977, 0.7999], ["Y", 0.245, 0.0323, 0.6349], ["O", 0.8177, 0.7895, 0.6709], ["Y", 0.4077, 0.7034, 0.6495], ["Tm", 0.7885, 0.1809, 0.6433], ["O", 0.0656, 0.9739, 0.0811], ["O", 0.4381, 0.0889, 0.2569], ["Tm", 0.8422, 0.37, 0.3607], ["Tm", 0.2595, 0.0706, 0.1592], ["Tm", 0.5578, 0.5011, 0.1929], ["O", 0.4786, 0.8391, 0.2392], ["Y", 0.3414, 0.923, 0.9157], ["O", 0.949, 0.9644, 0.3169], ["Tm", 0.1117, 0.7876, 0.0535], ["Tm", 0.2483, 0.2435, 0.8642], ["O", 0.1563, 0.3683, 0.7382], ["Tm", 0.598, 0.4915, 0.7814], ["O", 0.7216, 0.9119, 0.2191], ["O", 0.1015, 0.7354, 0.239], ["Tm", 0.5655, 0.0013, 0.1516], ["O", 0.9759, 0.605, 0.7623], ["O", 0.4473, 0.3369, 0.1939], ["O", 0.0032, 0.6965, 0.4528], ["O", 0.3853, 0.3934, 0.8957], ["Tm", 0.6638, 0.8923, 0.5999], ["Tm", 0.8612, 0.7374, 0.8524], ["O", 0.2301, 0.7336, 0.9127], ["O", 0.9098, 0.3176, 0.7172], ["O", 0.9138, 0.5034, 0.2293], ["O", 0.2816, 0.8835, 0.1026], ["O", 0.2273, 0.5222, 0.2788], ["Tm", 0.8055, 0.5377, 0.0595], ["O", 0.6859, 0.6546, 0.159], ["O", 0.2166, 0.0207, 0.3484], ["Tm", 0.0184, 0.0687, 0.9195], ["Tm", 0.5901, 0.729, 0.9901], ["O", 0.9629, 0.4627, 0.4909], ["O", 0.5271, 0.9102, 0.9745], ["O", 0.4861, 0.6039, 0.3332], ["O", 0.6651, 0.3956, 0.071], ["O", 0.6509, 0.2097, 0.5101], ["O", 0.4789, 0.656, 0.838], ["O", 0.0885, 0.2489, 0.9646], ["O", 0.2918, 0.7797, 0.4098], ["O", 0.4336, 0.3373, 0.4679], ["Tm", 0.4079, 0.9468, 0.389], ["O", 0.6569, 0.4173, 0.3438], ["Tm", 0.875, 0.9158, 0.1161], ["Tm", 0.1195, 0.8542, 0.3933], ["O", 0.8115, 0.0057, 0.5519], ["Tm", 0.0656, 0.3733, 0.1219], ["O", 0.3203, 0.8587, 0.7267], ["Tm", 0.9084, 0.6809, 0.2832], ["O", 0.1456, 0.4986, 0.9929], ["O", 0.854, 0.0788, 0.0231], ["O", 0.4666, 0.5123, 0.6401], ["Tm", 0.3106, 0.3978, 0.6211], ["O", 0.3323, 0.2183, 0.6921], ["O", 0.6145, 0.9431, 0.4212], ["Tm", 0.3045, 0.3606, 0.3176], ["O", 0.4172, 0.0318, 0.5546], ["O", 0.8944, 0.215, 0.4633], ["O", 0.5586, 0.7318, 0.5381], ["O", 0.7637, 0.657, 0.4135], ["Y", 0.0527, 0.1403, 0.3523], ["O", 0.6937, 0.1691, 0.2509], ["O", 0.6325, 0.0443, 0.7144], ["Tm", 0.8655, 0.6129, 0.5782], ["O", 0.7168, 0.6047, 0.902], ["O", 0.1784, 0.2408, 0.2233], ["Tm", 0.3219, 0.5648, 0.9418], ["O", 0.3563, 0.1291, 0.995], ["O", 0.8731, 0.0662, 0.7842], ["O", 0.2334, 0.5988, 0.6148], ["Y", 0.9583, 0.9514, 0.655], ["O", 0.71, 0.5119, 0.632], ["O", 0.7527, 0.8531, 0.9521], ["Tm", 0.789, 0.2405, 0.0933], ["O", 0.9193, 0.7236, 0.0671]]}, "run_times": ["r²SCAN and HSE06 on the channel in our DFT code, 2 runs (3 to 12 atoms): 22 to 28 s each on 16 vCPUs (AMD EPYC, Intel Xeon).", "melt, quench and vibrations of the glass with PET-MAD, 6 runs (100 atoms): 1,908 to 2,593 s each on 4 vCPUs (AMD EPYC).", "r²SCAN relaxation of the glass in our DFT code, 6 runs (100 atoms): 196 to 420 s each on 16 vCPUs (AMD EPYC).", "levels of the glass in our DFT code, once with HSE06 and twice with dielectric-dependent PBE0, 6 runs (100 atoms): 284 to 430 s each on 16 vCPUs (AMD EPYC, Intel Xeon).", "melt and quench of the film with PET-MAD, 16 runs (122 atoms): 1,305 to 2,441 s each on 4 vCPUs (AMD EPYC).", "relaxation of the sheet on the film with PET-MAD and D3, 16 runs (158 atoms): 362 to 677 s each on 4 vCPUs (AMD EPYC, Intel Xeon).", "r²SCAN+rVV10 relaxation of the stack in our DFT code, 16 runs (158 atoms): 66 to 183 s each on 16 vCPUs (AMD EPYC, Intel Xeon)."]}